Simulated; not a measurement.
{"formula": "C6H10INO2", "space_group": "P-1", "property": "electric field gradients and quadrupole couplings", "method": {"name": "r²SCAN+rVV10", "program": "dft", "known_error": "In our tests on 74 crystals, 83 quadrupole couplings of various elements lay typically 10% from the measured ones, and within 25% four times in five, though small ones can be far off."}, "notes": ["The gradients are for atoms at rest. Vzz is the tensor's principal value of largest size. A coupling is the size of eQVzz/h, for the isotope's tabulated quadrupole moment Q (Stone, IAEA, INDC(NDS)-0833, 2021). A site's number counts its element's sites in the structure's order.", "Spin–orbit coupling is left out, which can move the gradients at and beside I. In our tests it moved some heavy elements' by next to nothing, and Bi's in Bi₂Se₃ by over half.", "Our tests had no ²H, and no ¹⁴N in a molecule. Where water or a CH₃, NH₃ or NH₄ group turns, a measured coupling is an average, and can be far smaller.", "The remaining notes are on the crystal's structure and ground state.", "In a crystal of molecules, the gap in r²SCAN+rVV10 was typically 35 to 45% narrower than by G₀W₀ in our tests.", "With spin–orbit coupling a gap in r²SCAN+rVV10 is usually too narrow, so it needn't be nearer the real one than the gap without."], "values": {"sites": {"C1": {"Vzz_1e21_V_per_m2": 2.36, "asymmetry": 0.35}, "C2": {"Vzz_1e21_V_per_m2": 4.35, "asymmetry": 0.26}, "C3": {"Vzz_1e21_V_per_m2": 0.86, "asymmetry": 0.38}, "C4": {"Vzz_1e21_V_per_m2": -2.56, "asymmetry": 0.77}, "C5": {"Vzz_1e21_V_per_m2": 4.61, "asymmetry": 0.39}, "C6": {"Vzz_1e21_V_per_m2": 1.03, "asymmetry": 0.45}, "H1": {"Vzz_1e21_V_per_m2": 2.6, "asymmetry": 0.02, "isotope": "2H", "quadrupole_coupling_size_MHz": 0.18, "highest_NQR_line_MHz": 0.136}, "H2": {"Vzz_1e21_V_per_m2": 2.79, "asymmetry": 0.03, "isotope": "2H", "quadrupole_coupling_size_MHz": 0.193, "highest_NQR_line_MHz": 0.146}, "H3": {"Vzz_1e21_V_per_m2": 2.75, "asymmetry": 0.04, "isotope": "2H", "quadrupole_coupling_size_MHz": 0.19, "highest_NQR_line_MHz": 0.144}, "H4": {"Vzz_1e21_V_per_m2": 2.77, "asymmetry": 0.03, "isotope": "2H", "quadrupole_coupling_size_MHz": 0.192, "highest_NQR_line_MHz": 0.145}, "H5": {"Vzz_1e21_V_per_m2": 2.82, "asymmetry": 0.03, "isotope": "2H", "quadrupole_coupling_size_MHz": 0.195, "highest_NQR_line_MHz": 0.147}, "H6": {"Vzz_1e21_V_per_m2": 2.79, "asymmetry": 0.04, "isotope": "2H", "quadrupole_coupling_size_MHz": 0.193, "highest_NQR_line_MHz": 0.146}, "H7": {"Vzz_1e21_V_per_m2": 2.65, "asymmetry": 0.07, "isotope": "2H", "quadrupole_coupling_size_MHz": 0.183, "highest_NQR_line_MHz": 0.14}, "H8": {"Vzz_1e21_V_per_m2": 2.68, "asymmetry": 0.08, "isotope": "2H", "quadrupole_coupling_size_MHz": 0.185, "highest_NQR_line_MHz": 0.142}, "H9": {"Vzz_1e21_V_per_m2": 3.0, "asymmetry": 0.2, "isotope": "2H", "quadrupole_coupling_size_MHz": 0.207, "highest_NQR_line_MHz": 0.166}, "H10": {"Vzz_1e21_V_per_m2": 2.75, "asymmetry": 0.04, "isotope": "2H", "quadrupole_coupling_size_MHz": 0.19, "highest_NQR_line_MHz": 0.145}, "O1": {"Vzz_1e21_V_per_m2": 15.9, "asymmetry": 0.74, "isotope": "17O", "quadrupole_coupling_size_MHz": 9.87, "highest_NQR_line_MHz": 2.72}, "O2": {"Vzz_1e21_V_per_m2": -11.8, "asymmetry": 0.78, "isotope": "17O", "quadrupole_coupling_size_MHz": 7.33, "highest_NQR_line_MHz": 2.01}, "N": {"Vzz_1e21_V_per_m2": -8.71, "asymmetry": 0.28, "isotope": "14N", "quadrupole_coupling_size_MHz": 4.31, "highest_NQR_line_MHz": 3.53}, "I": {"Vzz_1e21_V_per_m2": 96.4, "asymmetry": 0.01, "Vzz_axis": "towards a neighbouring C", "isotope": "127I", "quadrupole_coupling_size_MHz": 1604, "highest_NQR_line_MHz": 481}}}, "structure": {"cell": {"a": 5.821, "b": 6.458, "c": 11.766, "alpha": 101.34, "beta": 91.92, "gamma": 114.35}, "sites": [["C", "2i", 0.0135, 0.1669, 0.2937], ["C", "2i", 0.0376, 0.7088, 0.7957], ["C", "2i", 0.0785, 0.9659, 0.2403], ["C", "2i", 0.1268, 0.3164, 0.4951], ["C", "2i", 0.2223, 0.9159, 0.6388], ["C", "2i", 0.2412, 0.8681, 0.8958], ["H", "2i", 0.0775, 0.5656, 0.7499], ["H", "2i", 0.0781, 0.1702, 0.8228], ["H", "2i", 0.1154, 0.8879, 0.3089], ["H", "2i", 0.1872, 0.9937, 0.9506], ["H", "2i", 0.2464, 0.0282, 0.1954], ["H", "2i", 0.2847, 0.7678, 0.9505], ["H", "2i", 0.3223, 0.1055, 0.6567], ["H", "2i", 0.352, 0.8392, 0.6554], ["H", "2i", 0.3947, 0.4172, 0.3841], ["H", "2i", 0.4153, 0.9678, 0.8613], ["O", "2i", 0.123, 0.8304, 0.5164], ["O", "2i", 0.2505, 0.4165, 0.5917], ["N", "2i", 0.205, 0.3314, 0.3899], ["I", "2i", 0.3118, 0.4776, 0.1305]], "relaxed_in": "r²SCAN+rVV10", "starting_structure": "a measured one from the Crystallography Open Database"}, "ground_state": {"method": "r²SCAN+rVV10", "program": "dft", "energy_above_hull_meV_per_atom": 184, "magnetic_order": "none"}, "notes_on_the_results": {"notes": ["By Löwdin's projections, I's p orbital along the axis of Vzz holds 1.20 electrons, and the two across it 1.95 each on average. These counts move charge from anions to cations, so they compare only between sites with like neighbours, and to about 0.03 electron. In our tests such counts followed large changes of a gradient, but not always those of about 10%.", "The remaining notes are on the crystal's structure and ground state.", "Its volume ends 7% smaller than in the measured structure from which it began. The calculation leaves out thermal and zero-point expansion."]}, "run_times": {"this_property": ["r²SCAN+rVV10 single point with electric field gradients (40 atoms, 120 k-points): 18 s on 16 vCPUs (AMD EPYC).", "r²SCAN+rVV10 single point (40 atoms, 120 k-points): 29 s on 16 vCPUs (AMD EPYC).", "Together these used 13 vCPU-minutes."]}}